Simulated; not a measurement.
{"formula": "K2SbB3O8", "space_group": "P2_1/c", "property": "Bader charges", "method": {"name": "r²SCAN, with Bader's analysis of the density", "program": "our DFT code", "known_error": "In our tests on over 100 crystals, our DFT code's and VASP's mean charges of an element differed by 0.01 e in the median, and by about 0.3 e at most, in perchlorates, where our DFT code's match a calculation with all the electrons."}, "notes": ["Sites are numbered by element in the order of the structure's list, and are given only where an element's atoms differ by 0.05 e or more.", "A Bader charge is not an oxidation state: in a salt it's usually smaller, and in an alloy it also counts how the atoms share the space.", "Our own script averages the atoms' charges, and gives any maximum of the density on a bond between two like atoms of a non-metal or metalloid to those atoms.", "The values leave out spin–orbit coupling.", "The remaining notes are on the crystal's structure and ground state.", "The gap in r²SCAN is typically 20 to 30% too narrow, by our tests."], "structure": {"cell": {"a": 5.909, "b": 11.09, "c": 10.973, "beta": 103.23}, "sites": [["K", "4e", 0.2015, 0.1006, 0.4073], ["K", "4e", 0.2512, 0.1039, 0.0165], ["Sb", "4e", 0.3684, 0.6758, 0.7161], ["B", "4e", 0.1005, 0.1585, 0.7068], ["B", "4e", 0.2404, 0.7356, 0.4424], ["B", "4e", 0.3257, 0.5354, 0.1966], ["O", "4e", 0.0114, 0.7418, 0.8948], ["O", "4e", 0.05, 0.6278, 0.7088], ["O", "4e", 0.1571, 0.0466, 0.646], ["O", "4e", 0.2687, 0.6542, 0.1732], ["O", "4e", 0.303, 0.6459, 0.532], ["O", "4e", 0.3111, 0.2157, 0.7818], ["O", "4e", 0.4176, 0.7085, 0.9002], ["O", "4e", 0.4567, 0.5, 0.7394]], "relaxed_in": "r²SCAN", "starting_structure": "a measured one from the Crystallography Open Database"}, "values": {"mean_charges_e": {"K": 0.88, "Sb": 3.15, "B": 2.43, "O": -1.52}, "charges_of_unlike_sites_e": {"O1": -1.64, "O2": -1.45, "O3": -1.64, "O4": -1.51, "O5": -1.51, "O6": -1.44, "O7": -1.5, "O8": -1.5}, "mean_basin_volumes_Å3": {"K": 19.4, "Sb": 8.8, "B": 1.5, "O": 15.3}}, "ground_state": {"method": "r²SCAN", "program": "our DFT code", "energy_above_hull_meV_per_atom": 0, "magnetic_order": "none"}, "run_times": {"this_property": ["Our DFT code, r²SCAN single point with Bader charges (56 atoms, 60 k-points): 49 s on 16 vCPUs (Intel Xeon)."]}}